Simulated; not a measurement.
{"formula": "Ba4SnS5", "space_group": "I4", "property": "barrier to an ion's migration", "of": {"ion": "Ba", "charge": 2, "mechanism": "vacancy", "path": "the easiest"}, "method": {"name": "HSE06 in a supercell, on paths from nudged elastic bands in the learned potential PET-MAD", "program": "The DFT code, with UPET 0.3.1 and ASE 3.30 for the paths", "known_error": "In our tests on 21 barriers of charged defects in insulators, nearly all of them vacancies, HSE06 missed the measured one by 0.16 eV on average and was too low in 17, where r²SCAN missed by 0.13 eV."}, "notes": ["The barrier is the least energy, above the lowest form of one isolated vacancy, at which the hops that were found join into an endless path. The energy to make the vacancy, its binding to other defects, and zero-point motion are left out.", "The potential's own figures and the size corrections come from structures that the learned potential PET-MAD relaxed and DFT didn't. The potential was trained on r²SCAN, and has no notion of charge.", "Each energy has its own size correction, for the strain between the defect and its periodic copies, which the potential finds in a cell of 320 atoms. By a sum over point charges, the charge's interaction with its copies makes the barrier too high by about 0.4 eV divided by the static permittivity, which wasn't calculated.", "HSE06 samples the supercell's whole zone with one special k-point.", "The search follows a limited number of forms and hops, and can miss a lower path.", "Fixed settings of the search for hops, unless a run says otherwise: BFGS relaxes the defect's forms to 0.015 eV/Å or for 150 steps, whichever comes first. Each hop is first relaxed halfway along, in up to 5 of the roomiest ways past the atoms in between. Only hops that may bear on a barrier, and a few more, get a band, by one of those ways. Another way gets one only if its middle lies below that band's top, so a lower way can be missed. A band starts with 5 to 9 images between its ends, and has springs of 1 eV/Å² and the improved tangent. FIRE moves it to 0.3 eV/Å or for 25 steps, and then, with its top image climbing and looser limits for the others, to 0.04 eV/Å or for 80 steps. A band that passes a resting place is split there. A top image that hasn't settled is then moved on its own, by BFGS. A hop is given up if its ends relax to other places, if over 0.12 eV/Å is left on its top image, or if an atom jumps over 2.2 Å between images. In a larger cell BFGS relaxes each form and saddle to 0.01 eV/Å or for 110 steps, with a saddle kept from moving along its unstable mode, or along its band if none is found. It counts as lost there if its fastest atom's distance to one of its 4 nearest neighbours changes by over 0.3 Å. Any band still running 120 minutes into the search is stopped, and so is any relaxation at 180 minutes.", "Fixed settings of the denser bands in PET-MAD: up to 12 hops that still have no saddle, and may decide the easiest path or the barrier that was asked for, get such bands from two starts, and keep the lower. Those have 7 to 35 images between their ends, whatever number the run has set, and springs of 5 eV/Å². FIRE moves them whole for up to 250 steps, and only then do their top images climb, by BFGS. They are given up 220 minutes into the search, and in this potential the search's other two limits on time are 180 minutes longer than usual.", "Fixed settings of DFT's correction of a hop: it takes up to 10 quasi-Newton steps, which start from the potential's force constants and move no atom over 0.2 Å. They end once the next is predicted to change the energy by under 0.02 eV, or 0.06 after the last that is allowed, and that change is added. A saddle whose first forces reach 0.15 eV/Å (rms) is also tested by a step off it, if any step is left. HSE06 takes its own such steps after the semilocal functional's, from that one's geometry and force constants wherever it has settled the cell.", "The values leave out spin–orbit coupling.", "The remaining notes are on the crystal's structure and ground state.", "The gap in r²SCAN+rVV10 is typically 20 to 30% too narrow, by our tests."], "caution": "Some of these results are doubtful; see the notes after them.", "structure": {"cell": {"a": 9.921, "c": 6.36}, "sites": [["Ba", "8c", 0.1002, 0.2979, 0], ["Sn", "2a", 0, 0, 0.4881], ["S", "2a", 0, 0, 0.0888], ["S", "8c", 0.0968, 0.2942, 0.499]], "relaxed_in": "r²SCAN+rVV10", "starting_structure": "a calculated one from the Alexandria database"}, "values": {"barrier_eV": 1.2, "hops_calculated_in_DFT": [{"between": "two Ba sites", "length_Å": 4.45, "saddle_above_the_lowest_form_eV": 1.2}, {"between": "two Ba sites", "length_Å": 4.49, "saddle_above_the_lowest_form_eV": 1.33}], "neighbours_of_the_moving_ion": {"at_the_limiting_saddle": "4 S at 2.88 to 3.26 Å and 1 Sn at 3.54 Å", "nearest_other_atom_there": "Ba at 3.67 Å", "nearest_S_there_had_they_not_moved": "2.31 to 3.55 Å", "nearest_S_when_it_is_on_its_lattice_site": "6 at 3.14 to 3.21 Å"}, "size_correction_in_the_barrier_eV": -0.01, "by_the_learned_potential_alone": {"barrier_eV": 1.25, "energies_along_the_limiting_hop_without_size_correction_eV": [0.03, 0.19, 0.44, 0.84, 1.15, 1.25, 1.15, 0.86, 0.48, 0.19, 0.01], "limiting_hop_bows_by_Å": 0.5}}, "ground_state": {"method": "r²SCAN+rVV10", "program": "dft", "energy_above_hull_meV_per_atom": 41, "magnetic_order": "none"}, "notes_on_the_results": {"notes": ["The supercell has 80 atoms and repeats every 14.0 Å, with the crystal's lattice held. The vacancy is made by removing Ba²⁺, against a uniform background charge, so no polaron goes with it. The lattice is r²SCAN+rVV10's, and HSE06's own could give another barrier. Nothing is added to HSE06 for the dispersion forces that the ground state's method has. The potential has no notion of charge, so its own energies may be those of another charge.", "In PET-MAD the perfect supercell is slightly unstable: relaxed from small random shifts, its atoms end up to 0.22 Å from their sites, and its energy falls by 0.5 meV per atom, or 0.04 eV in all. The hops are those of the distorted supercell, with one of each kind standing for the rest, though sites that should be alike differ by 0.03 eV.", "The path that was followed crosses the crystal along c. With other hops, which only the potential followed here and puts no higher than the limiting one, a path crosses the crystal in all three directions.", "For comparison, r²SCAN+rVV10 by the DFT code puts the limiting saddle 1.28 eV above the same form of the vacancy, with the same correction for the cell's size, where HSE06 has 1.20.", "On the vacancy as r²SCAN+rVV10 had relaxed it, HSE06 found forces of 0.05 eV/Å (rms), and took 1 step, which moved atoms by up to 0.05 Å. On the saddle as r²SCAN+rVV10 had relaxed it, HSE06 found forces of 0.06 eV/Å (rms), and took 1 step, which moved atoms by up to 0.11 Å.", "Of 8 candidate hops, the potential has a finished band for 5. With no correction for the cell's size, it has the limiting hop's top at 1.25 eV. The lowest hops that this calculation left to the potential are one of 4.41 Å along ⟨210⟩, with its top at 1.19 eV; one of 4.49 Å, at 1.54 eV; one of 4.48 Å along ⟨210⟩, at 1.82 eV. Those with no finished band include one of 6.28 Å in the ab plane, whose roughly relaxed middle lies at 4.36 eV.", "HSE06's barrier was sought only for the easiest path. In the semilocal functional, the easiest path takes 1.28 eV, and joining hops into one network in all three directions takes 1.27 eV, by a calculation that rests partly on structures which only the potential relaxed. The barrier in three directions comes out the lower only by the two calculations' errors.", "In the supercell the potential has 1.25 eV for the saddle that limits its own easiest path, and on the same structures, with no atom moved, a second potential, PET-OMat, has 1.26 eV."]}, "run_times": {"this_property": ["HSE06 single point, 7 runs: from 11 s (10 atoms, 3×3×3 k-mesh) to 2.8 min (79 atoms, 1 k-point, charged cell) on 16 vCPUs, summing to 11 min.", "The learned potential PET-MAD, relaxations and nudged elastic bands for a vacancy's hops, then single points of the smaller cell in PET-OMat (79 atoms, at least 5 paths, minima and saddles relaxed again with 319 atoms): 6.2 min on 16 vCPUs (AMD EPYC).", "The learned potential PET-MAD, finite-difference Hessian to precondition DFT's steps, 3 runs (79 atoms): 59 to 80 s each on 4 vCPUs (AMD EPYC), summing to 3.6 min.", "r²SCAN+rVV10 single point, 6 runs (79 atoms, 1 k-point, charged cell): 13 to 21 s each on 16 vCPUs (AMD EPYC), summing to 90 s.", "Together these used 5.2 vCPU-hours."]}}